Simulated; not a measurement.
{"material": "amorphous Si₇₂Al₂₈ oxide", "nominal_atomic_percent": {"Al": 9.79, "O": 65.03, "Si": 25.17}, "how_its_cells_were_made": "The learned potential PET-MAD-S 1.6 cooled 6 melts of about 102 atoms (starting temperature 4100 to 4500 K) at 90 to 99 K/ps, with its pressure corrected to DFT's, to 45% of their starting temperature, and then to 300 K in a few ps. VASP, in r²SCAN+rVV10 without spin, then relaxed each glass's atoms and volume at 0 K. Springs kept the hot anions from pairing. So fast a quench leaves more disorder than a real glass has, and the composition may really crystallise or unmix.", "cell": "Number 1 of 6. One cell's values scatter about the glass's.", "atoms_in_the_cell": {"Al": 10, "O": 65, "Si": 25}, "structure": {"method": "A learned potential's quench, last relaxed in r²SCAN+rVV10 by our DFT code.", "cubic_cell_side_angstrom": 11.136, "positions_angstrom": {"Al": [[2.79, 6.15, 10.34], [1.61, 7.41, 1.49], [10.92, 4.99, 9.45], [7.1, 0.52, 7.96], [5.33, 0.13, 5.06], [2.5, 11.04, 5.27], [5.69, 8.72, 3.25], [9.62, 2.86, 10.81], [3.87, 4.11, 5.51], [8.92, 1.25, 4.22]], "O": [[5.47, 0.38, 8.53], [9.71, 6.51, 6.17], [5.13, 2.77, 10.89], [7.94, 2.53, 10.91], [10.64, 4.29, 4.85], [8.16, 8.58, 5.69], [3.02, 7.21, 8.99], [2.96, 1.43, 10.61], [3.76, 0.37, 4.03], [0.18, 4.82, 7.42], [4.56, 8.08, 4.38], [8.82, 7.86, 0.49], [10.43, 1.72, 0.67], [6.31, 6.98, 0.39], [5.67, 6.86, 9.0], [4.43, 6.85, 6.73], [10.78, 8.35, 4.82], [6.9, 4.42, 3.98], [1.3, 7.4, 3.12], [7.16, 8.1, 2.62], [10.19, 8.87, 7.32], [10.6, 1.87, 3.48], [3.28, 2.94, 4.31], [10.43, 6.6, 9.86], [6.77, 4.75, 10.25], [2.47, 3.53, 0.67], [10.91, 10.68, 1.9], [1.17, 10.7, 10.67], [8.42, 10.6, 8.32], [10.17, 2.05, 6.87], [1.63, 4.84, 9.33], [4.82, 9.36, 1.92], [9.02, 10.88, 5.02], [8.16, 5.85, 1.95], [3.75, 10.07, 10.77], [2.83, 4.18, 6.9], [0.27, 8.36, 0.59], [4.67, 9.06, 8.04], [4.04, 10.92, 6.3], [2.19, 7.45, 5.54], [8.83, 4.26, 6.84], [7.72, 2.13, 8.04], [5.48, 3.53, 5.98], [1.76, 9.76, 4.47], [1.21, 2.47, 8.18], [3.82, 5.56, 4.59], [6.73, 11.06, 6.27], [2.83, 10.95, 8.54], [6.62, 3.75, 1.59], [9.12, 3.71, 2.71], [10.07, 9.3, 9.84], [6.4, 10.08, 4.21], [4.03, 1.88, 1.91], [11.04, 0.07, 8.25], [7.94, 2.34, 5.1], [5.68, 1.8, 4.11], [0.62, 4.08, 2.47], [8.6, 0.79, 2.54], [2.16, 9.61, 1.67], [1.51, 5.86, 0.61], [3.12, 7.64, 0.58], [9.78, 3.49, 9.12], [1.33, 0.88, 6.08], [4.29, 5.4, 10.72], [10.91, 4.15, 11.12]], "Si": [[4.09, 1.88, 3.49], [7.68, 10.07, 5.31], [7.58, 7.25, 1.36], [10.08, 0.94, 2.0], [0.78, 9.96, 0.9], [9.04, 2.9, 7.7], [7.67, 4.47, 2.56], [6.55, 3.11, 4.89], [10.1, 7.94, 10.67], [5.73, 6.0, 10.36], [2.66, 11.08, 10.13], [10.56, 3.56, 3.41], [3.7, 2.47, 0.43], [3.61, 9.16, 0.95], [1.63, 4.02, 7.88], [6.61, 3.39, 11.13], [1.24, 8.25, 4.49], [0.43, 1.3, 7.32], [9.71, 8.11, 5.99], [9.9, 10.04, 8.4], [10.13, 4.99, 6.24], [1.1, 4.31, 0.95], [4.39, 7.48, 8.2], [4.31, 10.61, 7.92], [3.76, 7.0, 5.26]]}}, "density": {"method": "The volume that VASP's r²SCAN+rVV10 gave after the learned potential's quench.", "known_error": "It was 4% from the measured density (root mean square) in 45 oxide glasses and dense films.", "g_per_cm3": 2.42}, "thermal_conductivity": {"method": "Calculated by the harmonic theory of Allen and Feldman, in r²SCAN+rVV10 without spin, by our plane-wave PAW DFT code. That relaxed the cell's atoms again at its volume, to 0.003 eV/Å, and found its force constants by perturbation theory, at 500 eV and Γ. They were interpolated to 4×4×4 wavevectors, with the long-ranged forces of the Born charges. A mode's diffusivity sums its couplings to the others by the heat flux, and we gave that sum's delta function a Gaussian's standard deviation of 1.5 meV, which is four spacings of the lower half of the modes. The modes have Bose–Einstein statistics, and the structure is frozen at every temperature. Anharmonicity, the long free paths of sound waves, any electrons' heat and a film's interfaces are left out.", "known_error": "It usually reads low, and it failed its check on films. For about 55 bulk oxide glasses at room temperature, it gave a median 0.8 of the measured value, and 0.65 to 1.1 for eight in ten. About a quarter of those were measured as diffusivities, which we multiplied by our own heat capacities. For 19 oxide and nitride films the median was 0.8 too, but that range was 0.5 to 1.6, and it predicted the changes between one laboratory's films no better than assuming none. In–Zn and In–Ga–Zn oxides read 0.45 to 0.75, and no oxide of Hf or Zr could be checked. Other temperatures are nearly unchecked, and the cold values can be much lower still, as Si₃N₄'s was at 100 K.", "at_300_k_w_per_m_k": 0.957, "along_x_y_and_z_at_300_k_w_per_m_k": [0.914, 1.01, 0.951], "by_temperature_w_per_m_k": {"100 K": 0.454, "150 K": 0.646, "200 K": 0.782, "250 K": 0.882, "300 K": 0.957, "400 K": 1.06, "500 K": 1.12, "600 K": 1.16}}, "dielectric_response": {"method": "Perturbation theory in r²SCAN+rVV10 by our DFT code, on a shifted 2×2×2 mesh, with the ions' part from the harmonic modes at Γ. One soft mode can dominate that part in a cell.", "known_error": "These weren't themselves checked against measurements. In 356 oxide cells both constants were a median 2% above those of a method in VASP, whose static constant erred by about 25% against measured oxides. That one was 1.6 to 1.8 times too high for five of nine films with much La or Zr, and only 0.4 to 0.6 of the four highest measured constants, those of Nb₂O₅, SrTa₂O₆, LaLuO₃ and a bismuth borate.", "electronic_dielectric_constant": 2.29, "static_dielectric_constant": 4.8, "mean_born_charges_e": {"Al": 2.7, "O": -1.64, "Si": 3.19}}, "run_times": ["r²SCAN+rVV10 relaxation, perturbation theory with a field and Allen–Feldman sums in our DFT code (100 atoms): 380 s on 16 vCPUs (AMD EPYC)."]}